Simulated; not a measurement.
{"material": "amorphous Si₄₃Al₃₄Zr₂₃ oxynitride with 11% N", "family": "silicate glasses and oxynitrides", "design": {"base": "Si", "second": "Al", "second_percent": 34, "third": "Zr", "third_percent": 23, "fourth": null, "fourth_percent": 0, "nitrogen": 11}, "nominal_atomic_percent": {"Al": 12.43, "N": 6.98, "O": 56.45, "Si": 15.72, "Zr": 8.41}, "method": "The learned potential PET-MAD-S 1.6 cooled 6 melts of about 101 atoms (starting temperature 3800 to 4300 K) at 85 to 94 K/ps, with its pressure corrected to DFT's, to 45% of their starting temperature, and then to 300 K in a few ps. r²SCAN+rVV10 then relaxed each glass's atoms and volume at 0 K. Springs kept the hot anions from pairing. So fast a quench leaves more disorder than a real glass has, and the composition may really crystallise or unmix. VASP then calculated the cells in r²SCAN+rVV10 at one k-point, without spin. A cell counts as relaxed if no force is over 0.15 eV/Å. A learned potential proposes how the ions follow a strain or a field, and directions in which it slides are pinned. That can leave one cell's modulus a fifth too high. The moduli are Voigt's averages, an upper bound. Neighbours are counted within 1.32 times the cation's usual distance to its three nearest anions, and their means are over the cations. The mean bond length averages each kind of bond's median. The formation energy is from the elements' crystals and molecules, whose runs had their own cutoff and k-meshes, with no correction. The electrons' responses are plain r²SCAN's. The spectrum is of independent electrons on a finer mesh, with the empty bands raised by HSE06's shift. Tauc's line is fitted where α is 30,000 to 200,000 per cm, and no gap is given where it ends well below the cells' lowest transitions. The index is at 633 nm, from ε∞ in a finite field, with that spectrum's dispersion.", "check_against_measurements": {"summary": "Against measurements on dense films and bulk glasses of oxides and oxynitrides, this method's mean error, and its root-mean-square error in a change, were: density 1% low and 5% (45 cases); Young's modulus 18% low and 21% (29 cases); index 1% high and 3% (34 cases); dielectric constant κ 3% low and 37% (76 cases); Tauc gap 13% low and 23% (31 cases, and 1 with no value). Over amorphous materials of all sorts, they were 1% high and 2% for 50 bond lengths, and 1% high and 13% for 53 coordination numbers. No formation energy or thermal conductivity was compared.", "properties": {"density": {"bar": "met", "least_change_taken_as_resolved": "12%"}, "Young's modulus": {"bar": "missed, with an error in a change of 21% (23% among films), against a bar of 11% and 64% for predicting no change", "least_change_taken_as_resolved": "26%"}, "refractive index": {"bar": "missed, with an error in a change of 4.1% among films, against a bar of 3.5% and 19% for predicting no change", "least_change_taken_as_resolved": "7%"}, "dielectric constant κ": {"bar": "missed, with an error in a change of 37% (45% among films), against a bar of 15% and 90% for predicting no change", "least_change_taken_as_resolved": "45%"}, "Tauc gap": {"bar": "missed, with an error in a change of 23%, against a bar of 9% and 39% for predicting no change", "least_change_taken_as_resolved": "26%"}, "mean bond length": {"bar": "missed, with an error in a change of 2.7% among films, against a bar of 2% and 22% for predicting no change", "least_change_taken_as_resolved": "4%"}, "mean coordination number": {"bar": "missed, with an error in a change of 13% (15% among films), against a bar of 10% and 69% for predicting no change", "least_change_taken_as_resolved": "17%"}}}, "density_g_per_cm3": {"mean": 3.383, "standard_error": 0.048, "cells": 6}, "youngs_modulus_gpa": {"mean": 112.368, "standard_error": 7.104, "cells": 6}, "refractive_index": {"mean": 1.768, "standard_error": 0.017, "cells": 4}, "static_dielectric_constant": {"mean": 8.788, "standard_error": 0.414, "cells": 4}, "tauc_gap_ev": {"mean": 5.103, "standard_error": 0.094, "cells": 4}, "mean_coordination": {"mean": 4.59, "standard_error": 0.03, "cells": 6}, "mean_bond_length_angstrom": {"mean": 1.844, "standard_error": 0.004, "cells": 6}, "formation_energy_ev_per_atom": {"mean": -2.945, "standard_error": 0.009, "cells": 6}, "reuss_lower_bound_on_youngs_modulus_gpa": 103.096, "neighbours": {"Al": {"N": {"number": 0.421, "median_distance_angstrom": 1.878}, "O": {"number": 3.947, "median_distance_angstrom": 1.795}}, "N": {"Al": {"number": 0.762, "median_distance_angstrom": 1.878}, "Si": {"number": 1.738, "median_distance_angstrom": 1.707}, "Zr": {"number": 0.714, "median_distance_angstrom": 2.206}}, "O": {"Al": {"number": 0.875, "median_distance_angstrom": 1.795}, "Si": {"number": 0.895, "median_distance_angstrom": 1.631}, "Zr": {"number": 0.808, "median_distance_angstrom": 2.125}}, "Si": {"N": {"number": 0.768, "median_distance_angstrom": 1.707}, "O": {"number": 3.232, "median_distance_angstrom": 1.631}}, "Zr": {"N": {"number": 0.588, "median_distance_angstrom": 2.206}, "O": {"number": 5.431, "median_distance_angstrom": 2.125}}}, "spectrum": {"note": "Near and below the gap it includes the defect states that so fast a quench leaves.", "photon_energy_ev": [4.1, 4.6, 5.1, 5.6, 6.1, 6.6, 7.1, 7.6, 8.1], "epsilon_2": [0.0, 0.026, 0.064, 0.167, 0.456, 0.977, 1.499, 2.028, 2.343]}, "notes_on_the_results": {"remarks": ["HSE06's highest filled and lowest empty levels at Γ, which may be a defect's, lie 4.39, 4.04, 4.58, 4.65 eV apart in the cells. It puts the six levels on each side of the gap 1.11 eV further apart, on average, than r²SCAN does.", "Tauc's line is fitted to the cells' mean r²SCAN spectrum of independent electrons, raised by that much, where α is 30,000 to 200,000 cm⁻¹. α first reaches 10,000 cm⁻¹ at 5.15 eV and 100,000 cm⁻¹ at 6.35 eV.", "The cells' own indices are 1.735, 1.809, 1.780, 1.747, and those cells' mean density is 3.358 g/cm³."]}, "run_times": ["melt and quench on the learned potential PET-MAD-S 1.6 (with VASP's single points, to correct its pressure), 6 runs (98 to 104 atoms): 8,809 to 10,772 s each on 4 vCPUs (AMD EPYC).", "r²SCAN+rVV10 relaxation in VASP, 6 runs (98 to 104 atoms): 280 to 660 s each on 16 vCPUs (AMD EPYC, Intel Xeon).", "r²SCAN response to a field in VASP, 4 runs (99 to 104 atoms): 673 to 2,605 s each on 16 vCPUs (AMD EPYC, Intel Xeon).", "r²SCAN+rVV10 force constants in VASP, 4 runs (99 to 104 atoms): 432 to 599 s each on 16 vCPUs (AMD EPYC).", "r²SCAN+rVV10 elastic constants in VASP, 6 runs (98 to 104 atoms): 692 to 1,180 s each on 16 vCPUs (AMD EPYC).", "HSE06 levels in VASP, 4 runs (99 to 104 atoms): 117 to 202 s each on 16 vCPUs (AMD EPYC, Intel Xeon).", "r²SCAN optical spectrum in VASP, 4 runs (99 to 104 atoms): 484 to 988 s each on 16 vCPUs (AMD EPYC, Intel Xeon)."]}